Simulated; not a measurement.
{"formula": "Na3Cd2NpS6", "space_group": "C2/m", "property": "relaxed structure and formation energy", "method": {"name": "r²SCAN", "program": "dft", "known_error": "On compounds of Pa to Cm in our tests, with or without rVV10, it missed over 50 measured formation enthalpies by 0.07 to 0.08 eV per atom and 147 volumes by 2.2% on average."}, "notes": ["A learned potential took the relaxation's first steps, and DFT finished it. No distortion of lower symmetry was looked for, except any that an order of spins or orbitals brings, so the crystal may be unstable against one.", "The values with spin–orbit coupling rest on a further run, with no atom moved and the spins started along c. All the others leave it out. With Pa to Cm we haven't tested the coupling's effect on the formation energy against measurement, and it can differ much between functionals and between programs.", "The hull is built from a list of measured and predicted phases of these elements, in the same method. Most of those were relaxed by a learned potential and then loosely by DFT, which in a few left the potential's cell as it was.", "In our tests the cohesive energies of Th to Cm missed by up to 1 eV per atom.", "A label such as Na1 counts that element's sites, in the structure's order.", "The formation energy is relative to bcc Na, hcp Cd, α-Np and orthorhombic S₈.", "Our list of phases has no other structure of this formula, so none was compared.", "A partly filled 5f shell has several states in r²SCAN, and a calculation can end in one that is up to 0.1 eV per atom above the lowest, with another gap and another ranking of the magnetic orders.", "The moments on neptunium are the spins alone, without the orbital moment, which opposes the spin and is usually as large or larger. The real moments on neptunium, and their order, may be quite different, or they may vanish.", "Neptunium has no stable isotope, so this crystal is radioactive.", "With spin–orbit coupling a gap in r²SCAN is usually too narrow, so it needn't be nearer the real one than the gap without.", "r²SCAN can choose the wrong magnetic order, or give one to a crystal that really has none."], "values": {"formation_energy_eV_per_atom": -1.266, "energy_above_hull_meV_per_atom": 47, "cohesive_energy_eV_per_atom": 3.55, "band_gap_eV": 0.88, "gap_is_direct": false, "least_direct_gap_eV": 0.92, "density_g_per_cm3": 4.64, "volume_Å3_per_atom": 21.59, "magnetic_order": "antiferromagnetic", "kind_of_order_is_decided_in_this_method": true, "net_moment_μB_per_formula_unit": 0.0, "formation_energy_with_spin_orbit_eV_per_atom": -1.27, "band_gap_with_spin_orbit_eV": 0.72, "dimensions_of_bonding": 3, "is_polar": false, "nearest_neighbours_Å": {"Np–S": 2.63, "Cd–S": 2.73, "Na–S": 2.85}, "neighbours": {"Na1": "6 S (4 at 2.85 and 2 at 2.94 Å) [NaS₆ octahedron, angles 82 to 98°]", "Na2": "6 S (2 at 2.85, 2 at 2.88 and 2 at 2.90 Å) [NaS₆ octahedron, angles 81 to 97°]", "Cd": "6 S (4 at 2.73 and 2 at 2.74 Å) [CdS₆ octahedron]", "Np": "6 S (2 at 2.63 and 4 at 2.65 Å) [NpS₆ octahedron]", "S1": "1 Np at 2.63 Å, 2 Cd at 2.73 Å and 3 Na (2 at 2.88 and 1 at 2.94 Å)", "S2": "1 Np at 2.65 Å, 2 Cd at 2.73 and 2.74 Å and 3 Na (2 at 2.85 and 1 at 2.90 Å)"}, "shortest_distances_of_other_pairs_Å": {"Na–Na": 3.82, "Cd–Cd": 3.86, "Cd–Np": 3.86, "Na–Cd": 4.0}, "lowest_mixture_of_other_formulas": [{"formula": "Na2NpS3", "space_group": "C2/m", "share_of_atoms": 0.5, "formation_energy_eV_per_atom": -1.746, "structure_is_by_analogy": true}, {"formula": "CdS", "space_group": "P6_3mc", "share_of_atoms": 0.25, "formation_energy_eV_per_atom": -0.81, "structure_is_from": "the Materials Project"}, {"formula": "Na4Cd3S5", "space_group": "Pnma", "share_of_atoms": 0.167, "formation_energy_eV_per_atom": -1.076, "structure_is_by_analogy": true}, {"formula": "NaS2", "space_group": "I-42d", "share_of_atoms": 0.083, "formation_energy_eV_per_atom": -0.709, "structure_is_from": "the Materials Project"}], "energy_above_that_mixture_meV_per_atom": 47}, "structure": {"cell": {"a": 6.687, "b": 11.59, "c": 7.047, "beta": 108.43}, "sites": [["Na", "2a", 0, 0, 0], ["Na", "4g", 0, 0.3296, 0], ["Cd", "4h", 0, 0.1665, 0.5], ["Np", "2d", 0, 0.5, 0.5], ["S", "4i", 0.2545, 0, 0.7276], ["S", "8j", 0.2376, 0.3387, 0.729]], "relaxed_in": "r²SCAN", "before_relaxation": {"source": "a calculated one from the Alexandria database", "space_group": "C2/m", "cell": {"a": 6.732, "b": 11.666, "c": 7.083, "beta": 108.48}, "sites": [["Na", "2a", 0, 0, 0], ["Na", "4g", 0, 0.3293, 0], ["Cd", "4h", 0, 0.1664, 0.5], ["Np", "2d", 0, 0.5, 0.5], ["S", "4i", 0.2554, 0, 0.7264], ["S", "8j", 0.2363, 0.3393, 0.7277]]}}, "notes_on_the_results": {"notes": ["Through its 6 S, each Na shares edges with 6 Na, 4 Cd and 2 Np, and corners with 4 Cd and 2 Np. Through its 6 S, Cd shares edges with 6 Na, 3 Cd and 3 Np, and corners with 6 Na. Through its 6 S, Np shares edges with 6 Na and 6 Cd, and corners with 6 Na.", "Its gap is called direct or indirect in the zone of the magnetic cell, which is twice as large as the crystal's primitive cell and folds its bands. r²SCAN puts the filled 5f levels of neptunium too high and the empty ones too low, so the real gap may be much wider than r²SCAN's."]}, "run_times": {"relaxation_and_ground_state": ["The learned potential PET-OMat, first guess at the structure, which DFT may not use (12 atoms): 6 s on 4 vCPUs (AMD EPYC).", "r²SCAN single point, 4 runs (12 atoms): from 29 s (80 k-points, light settings) to 84 s (80 k-points, spin-polarised, light settings) on 4 vCPUs (Intel Xeon), summing to 3.8 min.", "r²SCAN single point, 9 runs (spin-polarised): from 26 s (12 atoms, 96 k-points, light settings) to 97 s (24 atoms, 80 k-points) on 16 vCPUs (Intel Xeon), summing to 9.4 min.", "r²SCAN relaxation (12 atoms, 80 k-points, spin-polarised, 5 steps): 95 s on 16 vCPUs (Intel Xeon).", "r²SCAN single point with band energies, 4 runs (24 atoms, spin-polarised): from 58 s (24 k-points, bands at 13 k-points) to 2.4 min (80 k-points, bands at 41 k-points) on 16 vCPUs (Intel Xeon), summing to 7.3 min.", "r²SCAN+SOC single point with band energies, 2 runs (24 atoms, 24 k-points): 21 min (bands at 13 k-points) and 64 min (with a search for the band edges over many further k-points) on 16 vCPUs (Intel Xeon).", "Together these used 28 vCPU-hours."]}}